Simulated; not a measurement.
{"formula": "K(H2S)(SH)", "space_group": "Cmc2_1", "property": "electric field gradients and quadrupole couplings", "method": {"name": "r²SCAN+rVV10", "program": "dft", "known_error": "In our tests on 74 crystals, 83 quadrupole couplings of various elements lay typically 10% from the measured ones, and within 25% four times in five, though small ones can be far off."}, "notes": ["The gradients are for atoms at rest. Vzz is the tensor's principal value of largest size. A coupling is the size of eQVzz/h, for the isotope's tabulated quadrupole moment Q (Stone, IAEA, INDC(NDS)-0833, 2021). A site's number counts its element's sites in the structure's order.", "Our tests had no ²H.", "The remaining notes are on the crystal's structure and ground state.", "The gap in r²SCAN+rVV10 is typically 20 to 30% too narrow, by our tests."], "caution": "The crystal's structure or ground state is in some doubt; see the notes after the results.", "structure": {"cell": {"a": 5.821, "b": 12.143, "c": 5.707}, "sites": [["K", "4a", 0, 0.2361, 0], ["H", "4a", 0, 0.4681, 0.3401], ["H", "8b", 0.1699, 0.0143, 0.5262], ["S", "4a", 0, 0.0911, 0.5086], ["S", "4a", 0, 0.3808, 0.4875]], "relaxed_in": "r²SCAN+rVV10", "starting_structure": "a calculated one, made by putting other elements into a structure from the Materials Project or the Crystallography Open Database and relaxing it with the learned potential PET-OMat"}, "values": {"sites": {"K": {"Vzz_1e21_V_per_m2": 1.23, "asymmetry": 0.68, "Vzz_axis": "at 33° to the line to its nearest atom, an H", "isotope": "39K", "quadrupole_coupling_size_MHz": 1.8, "highest_NQR_line_MHz": 0.965}, "H1": {"Vzz_1e21_V_per_m2": 2.06, "asymmetry": 0.01, "isotope": "2H", "quadrupole_coupling_size_MHz": 0.142, "highest_NQR_line_MHz": 0.107}, "H2": {"Vzz_1e21_V_per_m2": 1.8, "asymmetry": 0.16, "isotope": "2H", "quadrupole_coupling_size_MHz": 0.124, "highest_NQR_line_MHz": 0.098}, "S1": {"Vzz_1e21_V_per_m2": -21.0, "asymmetry": 0.59, "isotope": "33S", "quadrupole_coupling_size_MHz": 35.3, "highest_NQR_line_MHz": 18.6}, "S2": {"Vzz_1e21_V_per_m2": 16.4, "asymmetry": 0.02, "isotope": "33S", "quadrupole_coupling_size_MHz": 27.6, "highest_NQR_line_MHz": 13.8}}}, "ground_state": {"method": "r²SCAN+rVV10", "program": "dft", "energy_above_hull_meV_per_atom": 28, "magnetic_order": "none"}, "notes_on_the_results": {"notes": ["The remaining notes are on the crystal's structure and ground state.", "The crystal's relaxation moved far from the starting structure."]}, "run_times": {"this_property": ["r²SCAN+rVV10 single point with electric field gradients (12 atoms, 200 k-points): 23 s on 4 vCPUs (Intel Xeon)."]}}